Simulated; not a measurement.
{"series": "A free film of a compound in the phase polar orthorhombic (Pca2₁) with (011) faces, 8 layers of cations thick, at its crystal's own lattice, with 1 × (NH3 taken up) on each face of the cell", "what_changes": "the compound", "about": "These values are gathered from the members' own records, and the series may have further members that aren't given here. A pair of members is compared in the methods that have both. The methods disagree on it if two put it in opposite orders, each by more than any stated margin, and it's otherwise too close to tell if one is within that margin. Signs are counted likewise. A percentage is null where the mean size is within the margin. Agreement between methods doesn't show that they're right.", "quantities": [{"quantity": "the film's energy over the compound's usual crystal, against free NH3 at 0 K, in meV per cation", "methods_and_checks": ["Single points, in VASP unless another code is named, on r²SCAN+rVV10 structures that the learned potential PET-MAD searched, at 0 K with static nuclei. One-shot HSE06 is HSE06's energy and levels on r²SCAN+rVV10's orbitals, without self-consistency. r²SCAN+rVV10's adsorption energies of water, with no vibrations, against 10 heats measured on oxides' powders: 39% off on average (our mark is 25%), and 10 are too large in size; the changes between them are 59% off (mark 50%), and 26 of 33 go the right way. This missed our marks. r²SCAN+rVV10's adsorption energies of water and ammonia, with no vibrations, against 6 from thermal desorption off single faces of TiO2 and MgO: 24% off on average (our mark is 25%), and 5 are too large in size; the changes between them are 40% off (mark 50%), and 6 of 6 go the right way. This met our marks. r²SCAN+rVV10's surface energies with water, against 7 measured on powders: 62% off on average (our mark is 25%), and 0 are too large in size; the changes between them are 92% off (mark 50%), and 13 of 17 go the right way. This missed our marks. A search with twice the effort, from another seed, found a lower form, by over 0.02 J/m², in 3 of 34 films with an ending or moved ions that keep their phase. The largest gain was 0.09 J/m², or 8% of their mean surface energy. The records give the forms so found, but a film with no such start may have missed as much."], "members": [{"member": "HfO2", "note": "A film that we count as having left this phase is 0.27 J/m² lower in r²SCAN+rVV10. Its faces have over 11 μC/cm² of uncancelled charge. Any faces with which it leaves its phase are passed over, so its faces needn't be those that it has at other thicknesses. The bare film that its change counts from is only metastable, 0.36 J/m² over one that has left the phase, in r²SCAN+rVV10.", "r²SCAN+rVV10": 480.9, "r²SCAN": 439.9, "PBEsol": 407.1, "LDA": 418.2, "one-shot HSE06": 417.6}, {"member": "ZrO2", "note": "A film that we count as having left this phase is 0.32 J/m² lower in r²SCAN+rVV10. Its faces have over 11 μC/cm² of uncancelled charge. Any faces with which it leaves its phase are passed over, so its faces needn't be those that it has at other thicknesses. The bare film that its change counts from is only metastable, 0.37 J/m² over one that has left the phase, in r²SCAN+rVV10.", "r²SCAN+rVV10": 443.4, "r²SCAN": 404.7, "PBEsol": 379.2, "LDA": 391.3, "one-shot HSE06": 390.5}, {"member": "Hf0.5Zr0.5O2", "note": "A film that we count as having left this phase is 0.28 J/m² lower in r²SCAN+rVV10. Its faces have over 11 μC/cm² of uncancelled charge. Any faces with which it leaves its phase are passed over, so its faces needn't be those that it has at other thicknesses. The bare film that its change counts from is only metastable, 0.35 J/m² over one that has left the phase, in r²SCAN+rVV10.", "r²SCAN+rVV10": 456.7, "r²SCAN": 416.8, "PBEsol": 388.8, "LDA": 400.1, "one-shot HSE06": 399.0}], "agreement": {"margin": 3.0, "all methods": {"on_each_member's_sign": {"agree": 3, "disagree": 0}, "on_each_pair's_order": {"agree": 3, "disagree": 0}}, "r²SCAN against r²SCAN+rVV10": {"on_each_member's_sign": {"agree": 3, "disagree": 0}, "on_each_pair's_order": {"agree": 3, "disagree": 0}, "mean_difference": -39.9, "mean_absolute_difference_as_percent_of_the_mean_size": 8.7, "mean_absolute_difference_in_changes_between_members_as_percent_of_their_mean_size": 6.1}, "PBEsol against r²SCAN+rVV10": {"on_each_member's_sign": {"agree": 3, "disagree": 0}, "on_each_pair's_order": {"agree": 3, "disagree": 0}, "mean_difference": -68.6, "mean_absolute_difference_as_percent_of_the_mean_size": 14.9, "mean_absolute_difference_in_changes_between_members_as_percent_of_their_mean_size": 25.6}, "LDA against r²SCAN+rVV10": {"on_each_member's_sign": {"agree": 3, "disagree": 0}, "on_each_pair's_order": {"agree": 3, "disagree": 0}, "mean_difference": -57.1, "mean_absolute_difference_as_percent_of_the_mean_size": 12.4, "mean_absolute_difference_in_changes_between_members_as_percent_of_their_mean_size": 28.3}, "one-shot HSE06 against r²SCAN+rVV10": {"on_each_member's_sign": {"agree": 3, "disagree": 0}, "on_each_pair's_order": {"agree": 3, "disagree": 0}, "mean_difference": -58.0, "mean_absolute_difference_as_percent_of_the_mean_size": 12.6, "mean_absolute_difference_in_changes_between_members_as_percent_of_their_mean_size": 27.7}}}, {"quantity": "the film's gap, in eV", "methods_and_checks": ["Single points, in VASP unless another code is named, on r²SCAN+rVV10 structures that the learned potential PET-MAD searched, at 0 K with static nuclei. One-shot HSE06 is HSE06's energy and levels on r²SCAN+rVV10's orbitals, without self-consistency. The crystals' ionisation energies in HSE06, one-shot or self-consistent, against 9 from photoemission on oxides and GaN: 7% off on average (our mark is 10%), and 3 are too large in size; the changes between them are 71% off (mark 50%), and 24 of 27 go the right way. This missed our marks. A search with twice the effort, from another seed, found a lower form, by over 0.02 J/m², in 3 of 34 films with an ending or moved ions that keep their phase. The largest gain was 0.09 J/m², or 8% of their mean surface energy. The records give the forms so found, but a film with no such start may have missed as much. With hydrogen on the faces, the levels depend on which of several nearly tied arrangements is lowest. In 33 of our first 94 watered films with several forms, those within 0.1 eV of each other differed by over 0.5 eV in the vacuum's step, and by up to 1.9 eV, or 30% of an ionisation energy. One-shot gaps are wider than self-consistent ones by 10% in TiO2, 32% in CeO2, and within 5% of them in our other compounds that had both."], "members": [{"member": "HfO2", "note": "A film that we count as having left this phase is 0.27 J/m² lower in r²SCAN+rVV10. Its faces have over 11 μC/cm² of uncancelled charge. Any faces with which it leaves its phase are passed over, so its faces needn't be those that it has at other thicknesses. The bare film that its change counts from is only metastable, 0.36 J/m² over one that has left the phase, in r²SCAN+rVV10.", "r²SCAN+rVV10": 1.81, "one-shot HSE06": 2.85}, {"member": "ZrO2", "note": "A film that we count as having left this phase is 0.32 J/m² lower in r²SCAN+rVV10. Its faces have over 11 μC/cm² of uncancelled charge. Any faces with which it leaves its phase are passed over, so its faces needn't be those that it has at other thicknesses. The bare film that its change counts from is only metastable, 0.37 J/m² over one that has left the phase, in r²SCAN+rVV10.", "r²SCAN+rVV10": 1.99, "one-shot HSE06": 3.08}, {"member": "Hf0.5Zr0.5O2", "note": "A film that we count as having left this phase is 0.28 J/m² lower in r²SCAN+rVV10. Its faces have over 11 μC/cm² of uncancelled charge. Any faces with which it leaves its phase are passed over, so its faces needn't be those that it has at other thicknesses. The bare film that its change counts from is only metastable, 0.35 J/m² over one that has left the phase, in r²SCAN+rVV10.", "r²SCAN+rVV10": 1.99, "one-shot HSE06": 3.08}], "agreement": {"margin": 0.05, "one-shot HSE06 against r²SCAN+rVV10": {"on_each_member's_sign": {"agree": 3, "disagree": 0}, "on_each_pair's_order": {"agree": 2, "disagree": 0, "too_close_to_tell": 1}, "mean_difference": 1.07, "mean_absolute_difference_as_percent_of_the_mean_size": 55.6, "mean_absolute_difference_in_changes_between_members_as_percent_of_their_mean_size": 27.8}}}, {"quantity": "the energy of the change from the bare film, against free NH3 at 0 K, in eV for each (NH3 taken up)", "methods_and_checks": ["Single points, in VASP unless another code is named, on r²SCAN+rVV10 structures that the learned potential PET-MAD searched, at 0 K with static nuclei. One-shot HSE06 is HSE06's energy and levels on r²SCAN+rVV10's orbitals, without self-consistency. r²SCAN+rVV10's adsorption energies of water, with no vibrations, against 10 heats measured on oxides' powders: 39% off on average (our mark is 25%), and 10 are too large in size; the changes between them are 59% off (mark 50%), and 26 of 33 go the right way. This missed our marks. r²SCAN+rVV10's adsorption energies of water and ammonia, with no vibrations, against 6 from thermal desorption off single faces of TiO2 and MgO: 24% off on average (our mark is 25%), and 5 are too large in size; the changes between them are 40% off (mark 50%), and 6 of 6 go the right way. This met our marks. r²SCAN+rVV10's surface energies with water, against 7 measured on powders: 62% off on average (our mark is 25%), and 0 are too large in size; the changes between them are 92% off (mark 50%), and 13 of 17 go the right way. This missed our marks. A search with twice the effort, from another seed, found a lower form, by over 0.02 J/m², in 3 of 34 films with an ending or moved ions that keep their phase. The largest gain was 0.09 J/m², or 8% of their mean surface energy. The records give the forms so found, but a film with no such start may have missed as much."], "members": [{"member": "HfO2", "note": "A film that we count as having left this phase is 0.27 J/m² lower in r²SCAN+rVV10. Its faces have over 11 μC/cm² of uncancelled charge. Any faces with which it leaves its phase are passed over, so its faces needn't be those that it has at other thicknesses. The bare film that its change counts from is only metastable, 0.36 J/m² over one that has left the phase, in r²SCAN+rVV10.", "r²SCAN+rVV10": -1.509, "r²SCAN": -1.351, "PBEsol": -1.287, "LDA": -1.632, "one-shot HSE06": -1.246}, {"member": "ZrO2", "note": "A film that we count as having left this phase is 0.32 J/m² lower in r²SCAN+rVV10. Its faces have over 11 μC/cm² of uncancelled charge. Any faces with which it leaves its phase are passed over, so its faces needn't be those that it has at other thicknesses. The bare film that its change counts from is only metastable, 0.37 J/m² over one that has left the phase, in r²SCAN+rVV10.", "r²SCAN+rVV10": -1.306, "r²SCAN": -1.153, "PBEsol": -1.1, "LDA": -1.445, "one-shot HSE06": -1.076}, {"member": "Hf0.5Zr0.5O2", "note": "A film that we count as having left this phase is 0.28 J/m² lower in r²SCAN+rVV10. Its faces have over 11 μC/cm² of uncancelled charge. Any faces with which it leaves its phase are passed over, so its faces needn't be those that it has at other thicknesses. The bare film that its change counts from is only metastable, 0.35 J/m² over one that has left the phase, in r²SCAN+rVV10.", "r²SCAN+rVV10": -1.416, "r²SCAN": -1.26, "PBEsol": -1.196, "LDA": -1.539, "one-shot HSE06": -1.163}], "agreement": {"margin": 0.03, "all methods": {"on_each_member's_sign": {"agree": 3, "disagree": 0}, "on_each_pair's_order": {"agree": 3, "disagree": 0}}, "r²SCAN against r²SCAN+rVV10": {"on_each_member's_sign": {"agree": 3, "disagree": 0}, "on_each_pair's_order": {"agree": 3, "disagree": 0}, "mean_difference": 0.156, "mean_absolute_difference_as_percent_of_the_mean_size": 11.0, "mean_absolute_difference_in_changes_between_members_as_percent_of_their_mean_size": 2.5}, "PBEsol against r²SCAN+rVV10": {"on_each_member's_sign": {"agree": 3, "disagree": 0}, "on_each_pair's_order": {"agree": 3, "disagree": 0}, "mean_difference": 0.216, "mean_absolute_difference_as_percent_of_the_mean_size": 15.3, "mean_absolute_difference_in_changes_between_members_as_percent_of_their_mean_size": 7.9}, "LDA against r²SCAN+rVV10": {"on_each_member's_sign": {"agree": 3, "disagree": 0}, "on_each_pair's_order": {"agree": 3, "disagree": 0}, "mean_difference": -0.128, "mean_absolute_difference_as_percent_of_the_mean_size": 9.1, "mean_absolute_difference_in_changes_between_members_as_percent_of_their_mean_size": 7.9}, "one-shot HSE06 against r²SCAN+rVV10": {"on_each_member's_sign": {"agree": 3, "disagree": 0}, "on_each_pair's_order": {"agree": 3, "disagree": 0}, "mean_difference": 0.249, "mean_absolute_difference_as_percent_of_the_mean_size": 17.6, "mean_absolute_difference_in_changes_between_members_as_percent_of_their_mean_size": 16.3}}}, {"quantity": "the vacuum's level beside the polarisation's negative face, over that beside its positive one, in eV", "methods_and_checks": ["Single points, in VASP unless another code is named, on r²SCAN+rVV10 structures that the learned potential PET-MAD searched, at 0 K with static nuclei. One-shot HSE06 is HSE06's energy and levels on r²SCAN+rVV10's orbitals, without self-consistency. It hasn't been checked against measurements. A search with twice the effort, from another seed, found a lower form, by over 0.02 J/m², in 3 of 34 films with an ending or moved ions that keep their phase. The largest gain was 0.09 J/m², or 8% of their mean surface energy. The records give the forms so found, but a film with no such start may have missed as much. With hydrogen on the faces, the levels depend on which of several nearly tied arrangements is lowest. In 33 of our first 94 watered films with several forms, those within 0.1 eV of each other differed by over 0.5 eV in the vacuum's step, and by up to 1.9 eV, or 30% of an ionisation energy."], "members": [{"member": "HfO2", "note": "A film that we count as having left this phase is 0.27 J/m² lower in r²SCAN+rVV10. Its faces have over 11 μC/cm² of uncancelled charge. Any faces with which it leaves its phase are passed over, so its faces needn't be those that it has at other thicknesses. The bare film that its change counts from is only metastable, 0.36 J/m² over one that has left the phase, in r²SCAN+rVV10.", "r²SCAN+rVV10": 2.41, "r²SCAN": 2.41, "PBEsol": 2.21, "LDA": 2.2}, {"member": "ZrO2", "note": "A film that we count as having left this phase is 0.32 J/m² lower in r²SCAN+rVV10. Its faces have over 11 μC/cm² of uncancelled charge. Any faces with which it leaves its phase are passed over, so its faces needn't be those that it has at other thicknesses. The bare film that its change counts from is only metastable, 0.37 J/m² over one that has left the phase, in r²SCAN+rVV10.", "r²SCAN+rVV10": 1.94, "r²SCAN": 1.94, "PBEsol": 1.78, "LDA": 1.81}, {"member": "Hf0.5Zr0.5O2", "note": "A film that we count as having left this phase is 0.28 J/m² lower in r²SCAN+rVV10. Its faces have over 11 μC/cm² of uncancelled charge. Any faces with which it leaves its phase are passed over, so its faces needn't be those that it has at other thicknesses. The bare film that its change counts from is only metastable, 0.35 J/m² over one that has left the phase, in r²SCAN+rVV10.", "r²SCAN+rVV10": 2.07, "r²SCAN": 2.07, "PBEsol": 1.91, "LDA": 1.92}], "agreement": {"margin": 0.05, "all methods": {"on_each_member's_sign": {"agree": 3, "disagree": 0}, "on_each_pair's_order": {"agree": 3, "disagree": 0}}, "r²SCAN against r²SCAN+rVV10": {"on_each_member's_sign": {"agree": 3, "disagree": 0}, "on_each_pair's_order": {"agree": 3, "disagree": 0}, "mean_difference": 0.0, "mean_absolute_difference_as_percent_of_the_mean_size": 0.0, "mean_absolute_difference_in_changes_between_members_as_percent_of_their_mean_size": 0.0}, "PBEsol against r²SCAN+rVV10": {"on_each_member's_sign": {"agree": 3, "disagree": 0}, "on_each_pair's_order": {"agree": 3, "disagree": 0}, "mean_difference": -0.173, "mean_absolute_difference_as_percent_of_the_mean_size": 8.1, "mean_absolute_difference_in_changes_between_members_as_percent_of_their_mean_size": 8.5}, "LDA against r²SCAN+rVV10": {"on_each_member's_sign": {"agree": 3, "disagree": 0}, "on_each_pair's_order": {"agree": 3, "disagree": 0}, "mean_difference": -0.163, "mean_absolute_difference_as_percent_of_the_mean_size": 7.6, "mean_absolute_difference_in_changes_between_members_as_percent_of_their_mean_size": 17.0}}}, {"quantity": "the polar shift in the film's middle, as a percentage of the crystal's", "methods_and_checks": ["Single points, in VASP unless another code is named, on r²SCAN+rVV10 structures that the learned potential PET-MAD searched, at 0 K with static nuclei. One-shot HSE06 is HSE06's energy and levels on r²SCAN+rVV10's orbitals, without self-consistency. It hasn't been checked against measurements. A search with twice the effort, from another seed, found a lower form, by over 0.02 J/m², in 3 of 34 films with an ending or moved ions that keep their phase. The largest gain was 0.09 J/m², or 8% of their mean surface energy. The records give the forms so found, but a film with no such start may have missed as much. With hydrogen on the faces, the levels depend on which of several nearly tied arrangements is lowest. In 33 of our first 94 watered films with several forms, those within 0.1 eV of each other differed by over 0.5 eV in the vacuum's step, and by up to 1.9 eV, or 30% of an ionisation energy."], "members": [{"member": "HfO2", "note": "A film that we count as having left this phase is 0.27 J/m² lower in r²SCAN+rVV10. Its faces have over 11 μC/cm² of uncancelled charge. Any faces with which it leaves its phase are passed over, so its faces needn't be those that it has at other thicknesses. The bare film that its change counts from is only metastable, 0.36 J/m² over one that has left the phase, in r²SCAN+rVV10.", "r²SCAN+rVV10": 65.0}, {"member": "ZrO2", "note": "A film that we count as having left this phase is 0.32 J/m² lower in r²SCAN+rVV10. Its faces have over 11 μC/cm² of uncancelled charge. Any faces with which it leaves its phase are passed over, so its faces needn't be those that it has at other thicknesses. The bare film that its change counts from is only metastable, 0.37 J/m² over one that has left the phase, in r²SCAN+rVV10.", "r²SCAN+rVV10": 61.0}, {"member": "Hf0.5Zr0.5O2", "note": "A film that we count as having left this phase is 0.28 J/m² lower in r²SCAN+rVV10. Its faces have over 11 μC/cm² of uncancelled charge. Any faces with which it leaves its phase are passed over, so its faces needn't be those that it has at other thicknesses. The bare film that its change counts from is only metastable, 0.35 J/m² over one that has left the phase, in r²SCAN+rVV10.", "r²SCAN+rVV10": 62.0}]}]}